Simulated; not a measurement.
{"material": "amorphous W₅₆Co₃₉Si₅", "nominal_atomic_percent": {"Co": 39.0, "Si": 5.0, "W": 56.0}, "how_its_cells_were_made": "The learned potential PET-OMat-S 1.0 cooled 6 melts of about 100 atoms (starting temperature 2600 to 3100 K) at 29 to 34 K/ps, with its pressure corrected to DFT's, to 45% of their starting temperature, and then to 300 K in a few ps. VASP, in r²SCAN at one k-point, with collinear spin from a ferromagnetic start, then relaxed each glass's atoms and volume at 0 K. So fast a quench leaves more disorder than a real glass has, and the composition may really crystallise or unmix.", "cell": "Number 6 of 6. One cell's values scatter about the glass's.", "atoms_in_the_cell": {"Co": 40, "Si": 5, "W": 57}, "structure": {"method": "A learned potential's quench, relaxed in r²SCAN by VASP.", "cubic_cell_side_angstrom": 11.205, "positions_angstrom": {"Co": [[4.51, 3.87, 0.97], [8.16, 6.1, 5.76], [10.51, 10.88, 1.85], [1.64, 9.56, 1.19], [5.57, 10.12, 10.85], [7.79, 6.92, 3.15], [4.53, 1.07, 6.64], [3.24, 0.45, 4.68], [4.43, 5.77, 8.63], [4.05, 1.59, 2.38], [3.67, 5.46, 6.23], [4.26, 7.41, 4.78], [1.94, 5.55, 7.97], [8.97, 8.96, 2.78], [7.64, 10.2, 4.78], [8.81, 6.01, 8.2], [2.76, 7.81, 2.84], [0.08, 9.02, 6.04], [11.11, 3.27, 10.74], [2.88, 10.38, 7.07], [0.91, 11.05, 5.45], [0.28, 2.15, 1.8], [1.27, 7.26, 0.71], [5.06, 8.0, 9.57], [10.09, 6.53, 4.13], [2.74, 7.17, 9.88], [5.86, 0.17, 1.56], [7.47, 9.04, 6.84], [8.06, 0.25, 2.81], [0.76, 2.02, 4.39], [4.85, 6.08, 11.09], [9.61, 3.85, 1.31], [9.33, 5.1, 10.51], [8.25, 1.39, 5.14], [0.54, 8.78, 10.11], [10.75, 1.82, 6.6], [3.47, 11.14, 0.51], [6.23, 2.76, 5.86], [5.79, 2.11, 8.47], [6.6, 7.89, 4.85]], "Si": [[0.9, 6.51, 2.88], [10.61, 8.81, 0.97], [5.42, 4.08, 9.93], [3.15, 6.03, 1.3], [2.26, 2.93, 2.84]], "W": [[4.03, 8.39, 0.73], [1.13, 4.58, 1.27], [9.83, 6.36, 1.64], [0.64, 10.83, 8.17], [2.69, 4.66, 10.29], [7.24, 5.14, 1.0], [0.3, 8.88, 3.42], [8.03, 10.2, 0.72], [5.06, 9.81, 5.52], [8.14, 4.51, 3.42], [3.04, 5.16, 3.72], [11.16, 4.31, 3.66], [3.35, 1.02, 9.07], [2.53, 2.29, 0.34], [6.68, 7.88, 0.57], [7.19, 2.34, 1.57], [0.85, 0.42, 10.91], [1.29, 4.05, 6.09], [2.11, 1.55, 6.61], [10.16, 1.56, 9.14], [1.43, 2.77, 8.77], [7.35, 9.08, 9.22], [9.38, 10.88, 7.16], [6.79, 0.26, 6.83], [3.94, 3.5, 7.65], [9.85, 8.35, 8.12], [1.24, 8.04, 7.89], [9.54, 2.18, 3.26], [7.9, 3.18, 10.07], [5.87, 0.89, 4.07], [9.84, 10.29, 10.04], [1.68, 6.77, 5.34], [7.46, 0.54, 9.72], [9.13, 7.55, 10.61], [5.62, 3.6, 3.17], [2.85, 9.68, 9.77], [3.94, 10.15, 2.79], [10.02, 10.93, 4.36], [3.79, 2.9, 4.95], [2.47, 9.26, 4.92], [5.85, 5.34, 5.09], [9.41, 1.4, 0.53], [9.16, 8.38, 5.32], [5.09, 10.3, 8.37], [5.18, 1.7, 10.92], [0.22, 6.16, 9.8], [9.38, 3.97, 5.69], [6.92, 6.17, 9.71], [6.12, 7.19, 7.23], [1.66, 0.32, 2.67], [8.27, 2.32, 7.51], [3.68, 7.87, 7.32], [5.33, 6.38, 2.6], [10.73, 6.23, 6.63], [6.75, 4.52, 7.58], [6.33, 9.28, 2.87], [10.41, 4.08, 8.24]]}}, "density": {"method": "The volume that VASP's r²SCAN gave after the learned potential's quench.", "known_error": "Against 31 measured amorphous metals it was 3% high on average, and its root-mean-square error in a change was 9%.", "g_per_cm3": 15.3}}